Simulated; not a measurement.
{"formula": "Na6CrP4", "space_group": "P6_3mc", "property": "relaxed structure and formation energy", "method": {"name": "r²SCAN", "program": "dft", "known_error": "On compounds other than oxides and halides in our tests, it missed measured formation enthalpies by 0.06 eV per atom and volumes by 1.6% on average. Its competing phases and elements may have used any of our builds. Put on one zero, their energies agreed within 0.13 meV per atom in nine of ten, but about one magnetic run in fifty ended in another state."}, "notes": ["A learned potential took the relaxation's first steps, and DFT finished it. No distortion of lower symmetry was looked for, except any that an order of spins or orbitals brings, so the crystal may be unstable against one.", "The hull is built from a list of measured and predicted phases of these elements, in the same method. Most of those were relaxed by a learned potential and then loosely by DFT, which in a few left the potential's cell as it was.", "In our tests the cohesive energies of 22 transition metals missed by 0.4 eV per atom on average, and a compound carries its elements' errors in proportion.", "A label such as Na1 counts that element's sites, in the structure's order.", "The formation energy is relative to bcc Na, antiferromagnetic bcc Cr and black P (measured enthalpies usually start from red P or else from white P, which lies higher).", "Our list of phases has no other structure of this formula, so none was compared.", "r²SCAN puts the magnetic metals Cr, Fe and Co too low in energy beside many of their compounds, so one that has been made can seem unstable, most of all where that element is among its competing phases. In our tests, the formation energies of CoSb, Co₂P, Zr₂Co, HfCo₂, FeGe, FeSi and Cr₃Si lay about 0.1 to 0.2 eV per atom above measured ones, but those of Pt's alloys with Cr or Fe (CrPt₃, FePt, FePt₃ and Fe₃Pt) lay about as far below."], "caution": "Some of these results are doubtful; see the notes after them.", "values": {"formation_energy_eV_per_atom": -0.454, "energy_above_hull_meV_per_atom": 49, "cohesive_energy_eV_per_atom": 2.59, "band_gap_eV": 0.64, "gap_is_direct": false, "least_direct_gap_eV": 0.69, "density_g_per_cm3": 2.12, "volume_Å3_per_atom": 22.3, "magnetic_order": "none", "dimensions_of_bonding": 3, "is_polar": true, "nearest_neighbours_Å": {"Cr–P": 2.19, "Na–P": 2.87}, "neighbours": {"Na1": "4 P (1 at 2.87, 2 at 2.88 and 1 at 2.91 Å) [NaP₄, with angles of 76, 104, 109 and 137°]", "Na2": "6 P at 2.94 to 3.37 Å, 1 Cr at 3.16 Å and 2 Na at 3.25 Å [NaP₆ octahedron, uneven bonds, angles 67 to 103°]", "Cr": "4 P (1 at 2.19 and 3 at 2.20 Å) [CrP₄ tetrahedron]", "P1": "1 Cr at 2.19 Å and 9 Na (3 at 2.91, 3 at 2.99 and 3 at 3.37 Å)", "P2": "1 Cr at 2.20 Å and 7 Na at 2.87 to 3.08 Å"}, "lowest_mixture_of_other_formulas": [{"formula": "Na3P", "space_group": "P6_3/mmc", "share_of_atoms": 0.468, "formation_energy_eV_per_atom": -0.469, "structure_is_from": "the Materials Project"}, {"formula": "Na5P4", "space_group": "C2/m", "share_of_atoms": 0.351, "formation_energy_eV_per_atom": -0.513, "structure_is_by_analogy": true}, {"formula": "CrP", "space_group": "Pnma", "share_of_atoms": 0.182, "formation_energy_eV_per_atom": -0.571, "structure_is_from": "the Materials Project"}], "energy_above_that_mixture_meV_per_atom": 49}, "structure": {"cell": {"a": 8.973, "c": 7.037}, "sites": [["Na", "6c", 0.1465, 0.8535, 0], ["Na", "6c", 0.4699, 0.5301, 0.3177], ["Cr", "2b", "1/3", "2/3", 0.707], ["P", "2b", "1/3", "2/3", 0.018], ["P", "6c", 0.1988, 0.8012, 0.6081]], "relaxed_in": "r²SCAN", "before_relaxation": {"source": "a calculated one from the Alexandria database", "space_group": "P6_3mc", "cell": {"a": 9.019, "c": 7.09}, "sites": [["Na", "6c", 0.1464, 0.8536, 0], ["Na", "6c", 0.4694, 0.5306, 0.3179], ["Cr", "2b", "1/3", "2/3", 0.7068], ["P", "2b", "1/3", "2/3", 0.0184], ["P", "6c", 0.1984, 0.8016, 0.6085]]}}, "notes_on_the_results": {"notes": ["With a gap as narrow as this crystal's, r²SCAN can put the wrong valley lowest, as it does in Ge.", "Through its 4 P, Na1 shares faces with 2 Na, edges with 2 Na and 1 Cr, and corners with 16 Na (Na–P–Na 87 to 153°) and 2 Cr. Through its 6 P, Na2 shares faces with 4 Na and 1 Cr, edges with 6 Na and 1 Cr, and corners with 16 Na (Na–P–Na 119 to 153°) and 1 Cr. Through its 4 P, Cr shares faces with 3 Na, edges with 6 Na, and corners with 9 Na.", "The relaxed crystal is itself among the listed phases, one built by analogy with a form of Na₆WP₄.", "No moments survive from a start with parallel spins.", "The band gap is indirect, from a point near k = (0.5, 0, 0.33) to a point near k = (0.33, 0.33, 0.48). At their nearest, the two edges' k-points lie 0.27 Å⁻¹ apart. The least direct gap lies at a point near k = (0.5, 0, 0.39). Here k is in the reciprocal axes of the conventional cell.", "At its size, the gap in r²SCAN is typically 20 to 40% too narrow, by our tests, and can be under half the real one."]}, "run_times": {"relaxation_and_ground_state": ["The learned potential PET-OMat, first guess at the structure, which DFT may not use (22 atoms): 8 s on 4 vCPUs (AMD EPYC).", "r²SCAN single point, 2 runs (22 atoms): 76 s (150 k-points) and 93 s (36 k-points, spin-polarised) on 4 vCPUs (Intel Xeon).", "r²SCAN single point (22 atoms, 6×6×6 k-mesh): 15 s on 16 vCPUs (Intel Xeon).", "r²SCAN relaxation (22 atoms, 4×4×4 k-mesh, 4 steps): 14 s on 16 vCPUs (AMD EPYC).", "r²SCAN single point with band energies, 2 runs (22 atoms, 80 k-points): 11 s (bands at 19 k-points) and 40 s (bands at 37 k-points) on 16 vCPUs (Intel Xeon).", "r²SCAN single point with band energies (22 atoms, 80 k-points, bands at 6 k-points): 56 s on 4 vCPUs (Intel Xeon).", "Together these used 37 vCPU-minutes."]}}